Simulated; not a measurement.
{"formula": "Ag3Zn3Ga", "space_group": "P-1", "property": "plasma frequency and Fermi velocity", "method": {"name": "r²SCAN", "program": "The DFT code and BoltzTraP2 26.3.1", "known_error": "In our tests on 28 metals, its plasma frequencies missed the measured ones by 13% in the median and were mostly too high, most of all in the magnets Fe and FeSn, at 1.7 and 2.6 times the measured."}, "notes": ["BoltzTraP2 interpolated the bands from 3848 irreducible k-points. The sums over the Fermi surface are at 300 K, without spin–orbit coupling. The plasma frequency is Drude's, unscreened. All electrons are taken to have one mean free path λ, which isn't calculated. Correlations that make electrons heavier are left out."], "structure": {"cell": {"a": 4.908, "b": 6.602, "c": 7.712, "alpha": 74.45, "beta": 78.13, "gamma": 72.4}, "sites": [["Ag", "2i", 0.2061, 0.4602, 0.1124], ["Ag", "2i", 0.2518, 0.7705, 0.7735], ["Ag", "2i", 0.2799, 0.0274, 0.3907], ["Zn", "2i", 0.028, 0.1977, 0.7083], ["Zn", "2i", 0.2278, 0.0463, 0.0289], ["Zn", "2i", 0.4444, 0.3248, 0.7959], ["Ga", "2i", 0.306, 0.4183, 0.4592]], "relaxed_in": "r²SCAN", "starting_structure": "a calculated one from the Alexandria database"}, "values": {"plasma_frequency_eV": 5.61, "rms_fermi_velocity_1e5_m_per_s": 9.75, "resistivity_times_mean_free_path_1e-16_ohm_m2": 16.2, "lowest_plasma_frequency_eV": 4.8, "highest_plasma_frequency_eV": 6.21, "resistivity_times_mean_free_path_along_best_axis_1e-16_ohm_m2": 14.1, "resistivity_times_mean_free_path_along_worst_axis_1e-16_ohm_m2": 20.1}, "ground_state": {"method": "r²SCAN", "program": "dft", "energy_above_hull_meV_per_atom": 42, "magnetic_order": "none"}, "notes_on_the_results": {"notes": ["The plasma frequency is 6.21 eV at 6° from [11−1], 5.75 at 18° from [1−1−1] and 4.80 at 21° from [101], with a root mean square of 5.61. On their own k-mesh, these sums have 0.21 states per eV and atom at the Fermi level.", "The resistivity times λ is 14.1 × 10⁻¹⁶ Ω m² at 9° from [11−1], 15.5 at 18° from [1−1−1] and 20.1 at 16° from [101], with a harmonic mean of 16.2."]}, "run_times": {"this_property": ["r²SCAN single point with band energies, 11 runs (14 atoms, 216 k-points): from 19 s (bands at 169 k-points) to 43 s (bands at 492 k-points) on 16 vCPUs, summing to 5.4 min.", "BoltzTraP2, band interpolation and Boltzmann transport, 3 runs (14 atoms, 5 bands): from 17 s (169 irreducible k-points) to 31 s (1,331 irreducible k-points) on 4 vCPUs (AMD EPYC), summing to 67 s.", "BoltzTraP2, band interpolation and Boltzmann transport (14 atoms, 5 bands, 3,848 irreducible k-points): 42 s on 32 vCPUs (Intel Xeon).", "Together these used 1.9 vCPU-hours."]}}